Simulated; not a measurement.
{"formula": "RhV3O9", "space_group": "C2/c", "property": "infrared spectrum", "method": {"name": "r²SCAN, from the harmonic vibrations at Γ and the Born charges", "program": "dft", "known_error": "In our tests of r²SCAN on 200 measured infrared and Raman lines of 41 crystals, half of the frequencies were within 1.6% and nine in ten within 7%, soft ones worst, but no intensity was compared with a measurement."}, "notes": ["By symmetry, the optical modes are 16Ag + 17Bg, seen in Raman spectra alone; and 21Au + 21Bu, seen in infrared spectra alone.", "Only a few kinds of bond are examined in naming a mode's motion, so it may also stretch others.", "The lines are at their harmonic, transverse frequencies. Stability away from Γ wasn't calculated. Intensities are areas, averaged over directions and for a mole of the formula as it's written. A relative one has the largest as 100, and is null where symmetry forbids the line. Brackets give the direction of the field that is absorbed. Only the main shares of the kinetic energy are given."], "caution": "Some of these results are doubtful; see the notes after them.", "structure": {"cell": {"a": 13.935, "b": 6.967, "c": 9.969, "beta": 125.88}, "sites": [["Rh", "4c", 0.25, 0.25, 0], ["V", "4e", 0, 0.4777, 0.25], ["V", "8f", 0.1231, 0.101, 0.1824], ["O", "4a", 0, 0, 0], ["O", "8f", 0.075, 0.3292, 0.1974], ["O", "8f", 0.1002, 0.3889, 0.9119], ["O", "8f", 0.1611, 0.0361, 0.8431], ["O", "8f", 0.2353, 0.1239, 0.1666]], "relaxed_in": "r²SCAN", "starting_structure": "a calculated one from the Alexandria database"}, "values": {"infrared_active_lines": 42, "strongest_line_cm-1": 788, "its_intensity_km_per_mol": 5049, "total_intensity_km_per_mol": 21874, "highest_polar_longitudinal_frequency_cm-1": 1005, "lines": [{"frequency_cm-1": 43, "symmetry": "Bu (⊥ b)", "relative_intensity": 0, "raman_active": false, "kinetic_energy": "O 73%, Rh 17%"}, {"frequency_cm-1": 75, "symmetry": "Bg", "relative_intensity": null, "raman_active": true, "kinetic_energy": "O 65%, V 35%"}, {"frequency_cm-1": 90, "symmetry": "Au (∥ b)", "relative_intensity": 0, "raman_active": false, "kinetic_energy": "O 60%, Rh 21%, V 19%"}, {"frequency_cm-1": 97, "symmetry": "Au (∥ b)", "relative_intensity": 0, "raman_active": false, "kinetic_energy": "O 80%"}, {"frequency_cm-1": 107, "symmetry": "Bg", "relative_intensity": null, "raman_active": true, "kinetic_energy": "O 90%"}, {"frequency_cm-1": 107, "symmetry": "Bu (⊥ b)", "relative_intensity": 0, "raman_active": false, "kinetic_energy": "O 67%, V 24%"}, {"frequency_cm-1": 128, "symmetry": "Au (∥ b)", "relative_intensity": 0, "raman_active": false, "kinetic_energy": "V 48%, O 45%"}, {"frequency_cm-1": 141, "symmetry": "Bu (⊥ b)", "relative_intensity": 0, "raman_active": false, "kinetic_energy": "O 60%, V 30%"}, {"frequency_cm-1": 143, "symmetry": "Ag", "relative_intensity": null, "raman_active": true, "kinetic_energy": "O 59%, V 41%"}, {"frequency_cm-1": 151, "symmetry": "Bg", "relative_intensity": null, "raman_active": true, "kinetic_energy": "O 71%, V 29%"}, {"frequency_cm-1": 161, "symmetry": "Ag", "relative_intensity": null, "raman_active": true, "kinetic_energy": "O 88%"}, {"frequency_cm-1": 163, "symmetry": "Bu (⊥ b)", "relative_intensity": 0, "raman_active": false, "kinetic_energy": "O 60%, V 26%"}, {"frequency_cm-1": 170, "symmetry": "Bg", "relative_intensity": null, "raman_active": true, "kinetic_energy": "O 68%, V 32%"}, {"frequency_cm-1": 177, "symmetry": "Au (∥ b)", "relative_intensity": 0, "raman_active": false, "kinetic_energy": "Rh 53%, O 34%"}, {"frequency_cm-1": 178, "symmetry": "Bu (⊥ b)", "relative_intensity": 1, "raman_active": false, "kinetic_energy": "O 71%, V 23%"}, {"frequency_cm-1": 180, "symmetry": "Bu (⊥ b)", "relative_intensity": 0, "raman_active": false, "kinetic_energy": "O 57%, Rh 29%"}, {"frequency_cm-1": 189, "symmetry": "Bg", "relative_intensity": null, "raman_active": true, "kinetic_energy": "O 72%, V 28%"}, {"frequency_cm-1": 193, "symmetry": "Ag", "relative_intensity": null, "raman_active": true, "kinetic_energy": "O 75%, V 25%"}, {"frequency_cm-1": 199, "symmetry": "Au (∥ b)", "relative_intensity": 0, "raman_active": false, "kinetic_energy": "O 57%, Rh 25%, V 18%"}, {"frequency_cm-1": 219, "symmetry": "Au (∥ b)", "relative_intensity": 0, "raman_active": false, "kinetic_energy": "O 67%, V 19%"}, {"frequency_cm-1": 219, "symmetry": "Ag", "relative_intensity": null, "raman_active": true, "kinetic_energy": "O 79%, V 21%"}, {"frequency_cm-1": 235, "symmetry": "Bu (⊥ b)", "relative_intensity": 0, "raman_active": false, "kinetic_energy": "O 72%, Rh 16%"}, {"frequency_cm-1": 247, "symmetry": "Bg", "relative_intensity": null, "raman_active": true, "kinetic_energy": "O 87%"}, {"frequency_cm-1": 248, "symmetry": "Bu (⊥ b)", "relative_intensity": 0, "raman_active": false, "kinetic_energy": "O 59%, Rh 23%, V 18%"}, {"frequency_cm-1": 256, "symmetry": "Au (∥ b)", "relative_intensity": 0, "raman_active": false, "kinetic_energy": "O 65%, Rh 27%"}, {"frequency_cm-1": 264, "symmetry": "Ag", "relative_intensity": null, "raman_active": true, "kinetic_energy": "O 84%, V 16%"}, {"frequency_cm-1": 265, "symmetry": "Au (∥ b)", "relative_intensity": 0, "raman_active": false, "kinetic_energy": "O 65%, V 19%, Rh 16%"}, {"frequency_cm-1": 276, "symmetry": "Ag", "relative_intensity": null, "raman_active": true, "kinetic_energy": "O 76%, V 24%"}, {"frequency_cm-1": 279, "symmetry": "Bg", "relative_intensity": null, "raman_active": true, "kinetic_energy": "O 69%, V 31%"}, {"frequency_cm-1": 281, "symmetry": "Bu (⊥ b)", "relative_intensity": 2, "raman_active": false, "kinetic_energy": "O 65%, Rh 19%, V 16%"}, {"frequency_cm-1": 286, "symmetry": "Au (∥ b)", "relative_intensity": 3, "raman_active": false, "kinetic_energy": "O 84%"}, {"frequency_cm-1": 286, "symmetry": "Bg", "relative_intensity": null, "raman_active": true, "kinetic_energy": "O 82%, V 18%"}, {"frequency_cm-1": 305, "symmetry": "Ag", "relative_intensity": null, "raman_active": true, "kinetic_energy": "O 91%"}, {"frequency_cm-1": 313, "symmetry": "Au (∥ b)", "relative_intensity": 0, "raman_active": false, "kinetic_energy": "O 84%"}, {"frequency_cm-1": 318, "symmetry": "Bg", "relative_intensity": null, "raman_active": true, "kinetic_energy": "O 77%, V 23%"}, {"frequency_cm-1": 318, "symmetry": "Bu (⊥ b)", "relative_intensity": 3, "raman_active": false, "kinetic_energy": "O 75%, Rh 18%"}, {"frequency_cm-1": 323, "symmetry": "Bu (⊥ b)", "relative_intensity": 0, "raman_active": false, "kinetic_energy": "O 87%"}, {"frequency_cm-1": 336, "symmetry": "Au (∥ b)", "relative_intensity": 2, "raman_active": false, "kinetic_energy": "O 90%"}, {"frequency_cm-1": 342, "symmetry": "Ag", "relative_intensity": null, "raman_active": true, "kinetic_energy": "O 93%"}, {"frequency_cm-1": 343, "symmetry": "Bu (⊥ b)", "relative_intensity": 2, "raman_active": false, "kinetic_energy": "O 77%, V 17%"}, {"frequency_cm-1": 364, "symmetry": "Au (∥ b)", "relative_intensity": 0, "raman_active": false, "kinetic_energy": "O 83%"}, {"frequency_cm-1": 384, "symmetry": "Ag", "relative_intensity": null, "raman_active": true, "kinetic_energy": "O 81%, V 19%"}, {"frequency_cm-1": 387, "symmetry": "Bu (⊥ b)", "relative_intensity": 0, "raman_active": false, "kinetic_energy": "O 62%, Rh 24%"}, {"frequency_cm-1": 388, "symmetry": "Bg", "relative_intensity": null, "raman_active": true, "kinetic_energy": "O 64%, V 36%"}, {"frequency_cm-1": 389, "symmetry": "Au (∥ b)", "relative_intensity": 0, "raman_active": false, "kinetic_energy": "O 67%, Rh 22%"}, {"frequency_cm-1": 406, "symmetry": "Au (∥ b)", "relative_intensity": 0, "raman_active": false, "kinetic_energy": "O 70%, Rh 26%"}, {"frequency_cm-1": 406, "symmetry": "Ag", "relative_intensity": null, "raman_active": true, "kinetic_energy": "O 72%, V 28%"}, {"frequency_cm-1": 425, "symmetry": "Bg", "relative_intensity": null, "raman_active": true, "kinetic_energy": "O 73%, V 27%"}, {"frequency_cm-1": 429, "symmetry": "Bu (⊥ b)", "relative_intensity": 2, "raman_active": false, "kinetic_energy": "O 60%, Rh 26%"}, {"frequency_cm-1": 436, "symmetry": "Bu (⊥ b)", "relative_intensity": 0, "raman_active": false, "kinetic_energy": "O 61%, Rh 26%"}, {"frequency_cm-1": 447, "symmetry": "Au (∥ b)", "relative_intensity": 0, "raman_active": false, "kinetic_energy": "O 64%, Rh 24%"}, {"frequency_cm-1": 469, "symmetry": "Ag", "relative_intensity": null, "raman_active": true, "kinetic_energy": "V 55%, O 45%"}, {"frequency_cm-1": 485, "symmetry": "Bg", "relative_intensity": null, "raman_active": true, "kinetic_energy": "V 62%, O 38%"}, {"frequency_cm-1": 496, "symmetry": "Au (∥ b)", "relative_intensity": 4, "raman_active": false, "kinetic_energy": "V 53%, O 41%"}, {"frequency_cm-1": 518, "symmetry": "Ag", "relative_intensity": null, "raman_active": true, "kinetic_energy": "V 75%, O 25%"}, {"frequency_cm-1": 546, "symmetry": "Bu (⊥ b)", "relative_intensity": 1, "raman_active": false, "kinetic_energy": "V 65%, O 35%"}, {"frequency_cm-1": 568, "symmetry": "Bg", "relative_intensity": null, "raman_active": true, "kinetic_energy": "V 72%, O 28%"}, {"frequency_cm-1": 678, "symmetry": "Bu (⊥ b)", "relative_intensity": 54, "raman_active": false, "kinetic_energy": "O 83%, V 17%", "motion": "stretches V–O"}, {"frequency_cm-1": 736, "symmetry": "Au (∥ b)", "relative_intensity": 97, "raman_active": false, "kinetic_energy": "O 78%, V 22%", "motion": "stretches V–O"}, {"frequency_cm-1": 777, "symmetry": "Bg", "relative_intensity": null, "raman_active": true, "kinetic_energy": "O 81%, V 19%", "motion": "stretches V–O"}, {"frequency_cm-1": 788, "symmetry": "Bu (⊥ b)", "relative_intensity": 100, "raman_active": false, "kinetic_energy": "O 73%, V 27%", "motion": "stretches V–O"}, {"frequency_cm-1": 802, "symmetry": "Au (∥ b)", "relative_intensity": 11, "raman_active": false, "kinetic_energy": "O 72%, V 28%", "motion": "stretches V–O"}, {"frequency_cm-1": 848, "symmetry": "Ag", "relative_intensity": null, "raman_active": true, "kinetic_energy": "O 78%, V 22%", "motion": "stretches V–O"}, {"frequency_cm-1": 854, "symmetry": "Bu (⊥ b)", "relative_intensity": 82, "raman_active": false, "kinetic_energy": "O 69%, V 31%", "motion": "stretches V–O"}, {"frequency_cm-1": 861, "symmetry": "Bu (⊥ b)", "relative_intensity": 17, "raman_active": false, "kinetic_energy": "O 69%, V 31%", "motion": "stretches V–O"}, {"frequency_cm-1": 864, "symmetry": "Au (∥ b)", "relative_intensity": 33, "raman_active": false, "kinetic_energy": "O 69%, V 31%", "motion": "stretches V–O"}, {"frequency_cm-1": 922, "symmetry": "Ag", "relative_intensity": null, "raman_active": true, "kinetic_energy": "O 77%, V 23%", "motion": "stretches V–O"}, {"frequency_cm-1": 930, "symmetry": "Bg", "relative_intensity": null, "raman_active": true, "kinetic_energy": "O 77%, V 23%", "motion": "stretches V–O"}, {"frequency_cm-1": 938, "symmetry": "Au (∥ b)", "relative_intensity": 4, "raman_active": false, "kinetic_energy": "O 88%", "motion": "stretches V–O"}, {"frequency_cm-1": 945, "symmetry": "Bg", "relative_intensity": null, "raman_active": true, "kinetic_energy": "O 83%, V 17%", "motion": "stretches V–O"}, {"frequency_cm-1": 951, "symmetry": "Bu (⊥ b)", "relative_intensity": 8, "raman_active": false, "kinetic_energy": "O 95%", "motion": "stretches V–O"}, {"frequency_cm-1": 953, "symmetry": "Ag", "relative_intensity": null, "raman_active": true, "kinetic_energy": "O 95%", "motion": "stretches V–O"}, {"frequency_cm-1": 956, "symmetry": "Au (∥ b)", "relative_intensity": 0, "raman_active": false, "kinetic_energy": "O 98%", "motion": "stretches V–O"}, {"frequency_cm-1": 964, "symmetry": "Ag", "relative_intensity": null, "raman_active": true, "kinetic_energy": "O 82%, V 18%", "motion": "stretches V–O"}, {"frequency_cm-1": 988, "symmetry": "Bg", "relative_intensity": null, "raman_active": true, "kinetic_energy": "O 76%, V 24%", "motion": "stretches V–O"}]}, "ground_state": {"method": "r²SCAN", "program": "dft", "energy_above_hull_meV_per_atom": 5, "magnetic_order": "none"}, "notes_on_the_results": {"notes": ["The second strongest line, at 736 cm⁻¹, is 97% as strong as the strongest, so a small error could make them change places.", "The Born charges, as means over directions and each element's atoms, are 3.06 for Rh, 5.33 for V and −2.12 for O. A line's dipole needn't follow from the mean Born charges, since their principal values run from −6.97 to −0.13 for O.", "The remaining notes are on the crystal's structure and ground state.", "In our tests on compounds of Rh, Ir, Pd, Pt or Au with oxygen or a halogen, so narrow a gap in r²SCAN was typically 45 to 65% narrower than HSE06's, which may itself be too wide."]}, "run_times": {"this_property": ["r²SCAN DFPT Γ-point phonons, permittivity and Born charges with their ground state (26 atoms, 60 k-points, further k-points of its own for the field's response): 3.7 min on 16 vCPUs (Intel Xeon)."]}}